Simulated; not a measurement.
{"formula": "MgHfF6", "space_group": "R-3", "property": "electric field gradients and quadrupole couplings", "method": {"name": "r²SCAN", "program": "dft", "known_error": "In our tests on 74 crystals, 83 quadrupole couplings of various elements lay typically 10% from the measured ones, and within 25% four times in five, though small ones can be far off."}, "notes": ["The gradients are for atoms at rest. Vzz is the tensor's principal value of largest size. A coupling is the size of eQVzz/h, for the isotope's tabulated quadrupole moment Q (Stone, IAEA, INDC(NDS)-0833, 2021).", "Spin–orbit coupling is left out, which can move the gradients at and beside Hf. In our tests it moved some heavy elements' by next to nothing, and Bi's in Bi₂Se₃ by over half.", "The remaining notes are on the crystal's structure and ground state.", "The gap of a halide in r²SCAN is typically 25 to 35% too narrow, by our tests."], "structure": {"cell": {"a": 5.497, "c": 13.787}, "sites": [["Mg", "3a", 0, 0, 0], ["Hf", "3b", 0, 0, 0.5], ["F", "18f", 0.0021, 0.4387, 0.7496]], "relaxed_in": "r²SCAN", "starting_structure": "a guess, made by putting other elements into another crystal's structure, and relaxing or resizing it with learned potentials"}, "values": {"sites": {"Mg": {"Vzz_1e21_V_per_m2": -0.025, "asymmetry": 0.0, "Vzz_axis": "along c", "isotope": "25Mg", "quadrupole_coupling_size_MHz": 0.119, "highest_NQR_line_MHz": 0.036}, "Hf": {"Vzz_1e21_V_per_m2": -0.34, "asymmetry": 0.0, "isotope": "177Hf", "quadrupole_coupling_size_MHz": 27.5, "highest_NQR_line_MHz": 5.9}, "F": {"Vzz_1e21_V_per_m2": 5.79, "asymmetry": 0.05}}}, "ground_state": {"method": "r²SCAN", "program": "dft", "energy_above_hull_meV_per_atom": 0, "magnetic_order": "none"}, "run_times": {"this_property": ["r²SCAN single point with electric field gradients (8 atoms, 7×7×7 k-mesh): 10 s on 4 vCPUs (AMD EPYC)."]}}